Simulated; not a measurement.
{"formula": "Y3Al5O12", "space_group": "Ia-3d", "property": "the optical frequencies, with the atoms that move in each", "method": {"name": "lattice dynamics at Γ, starting from the crystal as relaxed in BLYP", "program": "our DFT code", "run_in": "BLYP", "as_run": ["Our DFT code calculated the vibrations at Γ by perturbation theory in BLYP, for the relaxed crystal."], "in_general": "The harmonic frequencies at the zone centre of the primitive cell are calculated in the ground state's own method and magnetic order, for a metal or an insulator. They leave out the longitudinal shift, anharmonicity and the rest of the zone, so they can't show that a crystal is stable. Against 15 or more crystals' measurements, r²SCAN's and HSE06's highest frequency was typically 2 or 3% off, more if soft. Our DFT code gives the force constants, or VASP the forces on displaced atoms, from which our own scripts take them. The scripts impose the crystal's symmetry and the acoustic sum rule, and find the modes."}, "notes": ["Our DFT code calculated the vibrations at Γ by perturbation theory in BLYP, for the relaxed crystal."], "structure": {"cell": {"a": 12.2}, "sites": [["Y", "24c", 0.125, 0, 0.25], ["Al", "16a", 0, 0, 0], ["Al", "24d", 0.375, 0, 0.25], ["O", "96h", 0.0303, 0.0494, 0.6494]], "relaxed_in": "BLYP", "starting_structure": "a measured one from the Crystallography Open Database"}, "values": {"lowest_optical_vibration_at_Γ_in_cm⁻¹": 108, "highest_vibration_at_Γ_without_the_longitudinal_shift_in_cm⁻¹": 820}, "notes_on_the_results": {"notes": ["Optical vibrations at Γ in cm⁻¹, each with the element that has the largest share of its kinetic energy: 108 (×3, 85% Y), 119 (×3, 92% Y), 122 (×3, 93% Y), 128 (×3, 94% Y), 132 (×3, 93% Y), 143 (×3, 58% Y), 153 (×2, 70% Y), 156 (49% Y), 167 (78% Y), 168 (×3, 40% Y), 174 (×3, 78% Y), 194 (×3, 63% Y), 198 (×3, 39% O), 202 (×3, 39% O), 203 (×2, 63% Y), 209 (×3, 47% Al), 223 (×3, 48% O), 241 (×3, 57% Y), 242 (×2, 41% Al), 243 (60% O), 246 (×3, 61% O), 267 (×3, 64% O), 268 (×3, 61% Al), 269 (×3, 67% O), 271 (×3, 78% O), 278 (×3, 80% O), 287 (×2, 100% O), 288 (×3, 66% O), 301 (54% O), 307 (×3, 49% Al), 307 (87% O), 314 (×3, 62% O), 314 (×2, 78% O), 317 (×2, 53% Al), 326 (×3, 59% O), 338 (100% O), 344 (×2, 88% O), 346 (×3, 88% O), 349 (×3, 59% O), 351 (×3, 55% O), 351 (×3, 75% O), 365 (×3, 93% O), 365 (×3, 77% O), 369 (84% O), 373 (×3, 57% O), 375 (×2, 81% O), 381 (54% O), 382 (×3, 92% O), 393 (×3, 74% O), 400 (×2, 64% O), 402 (×3, 56% O), 403 (×3, 56% O), 406 (66% O), 414 (57% O), 417 (×3, 69% O), 419 (×3, 67% Al), 419 (×2, 50% O), 426 (×3, 91% O), 433 (×3, 65% Al), 435 (81% Al), 447 (×3, 71% O), 447 (×3, 93% O), 481 (×3, 48% Al), 487 (×3, 88% O), 491 (66% O), 496 (×2, 92% O), 499 (×2, 85% O), 508 (×3, 94% O), 510 (×2, 79% O), 519 (×3, 96% O), 534 (100% O), 535 (×3, 69% O), 540 (×3, 81% O), 548 (×3, 70% O), 570 (×3, 81% O), 584 (×2, 79% O), 606 (77% O), 633 (×3, 64% O), 647 (×3, 65% O), 648 (×3, 63% O), 654 (×3, 71% O), 673 (×2, 100% O), 673 (×3, 58% O), 677 (×3, 64% O), 687 (×3, 91% O), 707 (×2, 54% O), 708 (×3, 68% O), 710 (×2, 53% O), 713 (×2, 88% O), 717 (99% O), 738 (×3, 83% O), 741 (×3, 65% O), 742 (100% O), 746 (×3, 80% O), 797 (69% O), 811 (×3, 67% O), 820 (58% O). In a polar crystal these are the transverse frequencies.", "Each element's frequency in cm⁻¹, if one of its atoms moved in every primitive cell, all in step, with the other atoms held, as a root mean square over sites and directions: Y 202, Al 462 and O 487. The root mean square of all the frequencies at Γ, with the three acoustic ones as zero, is 449 cm⁻¹."]}, "run_times": {"this_calculation": ["Our DFT code, BLYP DFPT Γ-point phonons with their ground state (80 atoms, 3×3×3 k-mesh): 1.9 min on 16 vCPUs (AMD EPYC)."]}}